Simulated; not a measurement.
{"formula": "La3Sn", "space_group": "Pm-3m", "property": "surface energy and work function", "of": {"face": "(1 1 0)", "termination": "half a plane of LaSn, with 2 La at 1.78 Å beneath it as cut"}, "method": {"name": "r²SCAN on a slab", "program": "dft", "known_error": "In our r²SCAN tests on four faces of Fe and Ni, work functions were 0.25 to 1.0 eV too low, and Fe's mean surface energy matched measurement; other magnets' are untested."}, "notes": ["The slab was started in the crystal's magnetic order, and no other was tried at the face.", "The surface stress is rough: in our test on one face of a metal, it went from 0.8 to 1.9 N/m with the mesh and the thickness.", "The cut leaves half of one plane on each side, and a face that ends in a whole plane can have very different values.", "The cut breaks 16.7 La–La (3.57 Å) and 16.7 La–Sn (3.57 Å) bonds per nm², for the two new faces together.", "The slab is bare and stoichiometric. A learned potential (PET-OMat) chose its cut and starting positions, from which r²SCAN relaxed it. A reconstruction may have been missed, and no other thickness was tried.", "The values leave out spin–orbit coupling."], "caution": "The crystal's structure or ground state is in some doubt; see the notes after the results.", "structure": {"cell": {"a": 5.047}, "sites": [["La", "3c", 0, 0.5, 0.5], ["Sn", "1a", 0, 0, 0]], "relaxed_in": "r²SCAN", "starting_structure": "a calculated one from the Materials Project", "slab": {"atoms": 24, "thickness_A": 10.7, "surface_cell": {"a": 7.14, "b": 10.09, "gamma": 90.0}}}, "values": {"surface_energy_J_per_m2": 0.9, "work_function_eV": 3.11, "tensile_surface_stress_averaged_over_directions_N_per_m": 1.2, "outer_atoms_move_out_from_slab_middle_A": {"Sn": -0.35, "La": -0.1}}, "ground_state": {"method": "r²SCAN", "program": "dft", "energy_above_hull_meV_per_atom": 0, "magnetic_order": "ferromagnetic", "kind_of_order_is_decided_in_this_method": false}, "notes_on_the_results": {"notes": ["Another cut of this face gives 0.95 J/m², as the mean of its two sides.", "Another cut of this face gives 0.94 J/m².", "The remaining notes are on the crystal's structure and ground state.", "Learned potentials relaxed some other structures of this formula and put them higher, and DFT didn't calculate them, so one may still be lower.", "The magnetic order is undecided, since the lowest states are too close to rank with confidence. DFT often gives a metal weak moments that the real one lacks, so this one's may not be real."]}, "run_times": {"this_property": ["The learned potential PET-OMat, first guess at the structure, which DFT may not use (4 atoms): 10 s on 4 vCPUs (AMD EPYC).", "The learned potential PET-OMat, screening and relaxations of candidate slabs, 3 runs (at most 96 atoms): from 21 s (1 face) to 52 s (9 faces) on 16 vCPUs, summing to 97 s.", "r²SCAN relaxation in a fixed cell, 5 runs (spin-polarised, cell with vacuum): from 80 s (16 atoms, 36 k-points, 4 steps) to 8.1 min (24 atoms, 24 k-points, 8 steps) on 16 vCPUs (AMD EPYC), summing to 18 min.", "r²SCAN single point, 7 runs (spin-polarised): from 51 s (16 atoms, 64 k-points, cell with vacuum) to 4.7 min (24 atoms, 48 k-points, cell with vacuum) on 16 vCPUs (AMD EPYC), summing to 17 min.", "r²SCAN single point, 4 runs (4 atoms, spin-polarised): from 45 s (1,573 k-points) to 2.4 min (1,472 k-points) on 4 vCPUs (AMD EPYC), summing to 7.3 min.", "Together these used 10 vCPU-hours.", "These runs were for 5 cuts of its faces together."]}}